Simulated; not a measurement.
{"molecule": "RuH(CO)2", "what": "How dicarbonylhydridoruthenium ionises, takes up an electron and breaks into ions, in the gas", "formula": "C2HO2Ru", "ligands": {"CO": "carbonyl"}, "about": "Each species is calculated as one molecule in vacuum, in its lowest form found. Molecules are chosen to fill series, and some have never been made.", "series": ["The ions of MH(CO)2, in the gas", "The ions of Ru(CO)2X, in the gas", "The ions of RuHₙ(CO)2, in the gas", "The ions of RuH(CO)ₙ, in the gas", "Ions by the loss of H from MH(CO)2, in the gas", "Ions by the loss of X from Ru(CO)2X, in the gas", "Ions by the loss of H from RuH(CO)ₙ, in the gas", "Ions by the loss of CO from MH(CO)2, in the gas", "Ions by the loss of CO from Ru(CO)2X, in the gas", "Ions by the loss of CO from RuHₙ(CO)2, in the gas", "Ions by the loss of CO from RuH(CO)ₙ, in the gas"], "method": {"program": "PySCF 2.15.1, with density fitting. Our own code converges most of its orbitals, by direct minimisation, moves the atoms, and does some of its sums in a faster order.", "structures": "Relaxed in ωB97X-D3(BJ) and def2-TZVP (def2-SVP on C and H past 12 atoms), with core potentials beyond Kr, and with diffuse s and p functions for an anion. Differences of its forces gave the harmonic vibrations. Hirshfeld's charges and spins rest on spherical, spin-restricted Hartree–Fock atoms in their ground configurations, with fractional fillings.", "search": "A neutral's shapes, conformers and spins were searched with the learned potential OrbMol-v2, and then with DFT. Each ion was relaxed in its likely spins, first in def2-SVP, from the neutral's structure, from forms that the potential proposed and, with up to 8 atoms, from stretched and bent ones. It's the lowest form that any start reached, even if its bonds changed. Other isomers weren't searched for, and may lie lower.", "energies": "Differences of single points on those structures, with all electrons and scalar relativity (X2C), in x2c-TZVPPall with diffuse s, p and d functions (on H, x2c-TZVPall with a diffuse s). Each electronic state is the lowest found in ωB97X-D3(BJ), and the other methods start from it. Open shells are unrestricted, and so is a singlet where that was found to lower it. The main method is ωB97M-V, whose VV10 term is added after convergence, and B2GP-PLYP is a double hybrid. Each species has the spin that is lowest in ωB97M-V, unless all three other functionals put another lower. PBE0, and r²SCAN more so, tend to spread a hole or an extra electron too widely, which makes such ions too stable. An anion counts only if it holds its electron, in ωB97M-V and at its own structure, since the energy of one that doesn't depends on the basis.", "CCSD(T)": "On BHandHLYP's determinant of the same state, in x2c-QZVPPall with diffuse s to f functions (on H, x2c-TZVPPall with diffuse s and p). The empty orbitals are cut to the natural ones with fillings over about 10⁻⁴, and MP2 adds the rest. The valence is correlated, with the outer core of groups 1 to 12 and the filled d shell of groups 13 and 14. It isn't extrapolated to a complete basis.", "shared_terms": "Every method's value includes the same spin–orbit shift, from two-component X2C with Boettger's screening, in a split-valence basis, with 30% exact and 70% non-collinear Slater exchange, whose spin part is scaled where a transition metal's spin would otherwise change. In tests that scaling itself lowered a state by up to 0.14 eV (2% of an ionisation energy), and which states had it isn't recorded. The shift can also miss much of a degenerate level's lowering, which matters most in small radicals of heavy metals. Adiabatic values and thresholds are for 0 K, with the same unscaled zero-point energies. Vertical ones have none. An affinity is positive where the anion lies below the neutral.", "neutrals_whose_search_was_refined_in_PBE0-D3(BJ)_in_dft": ["RuH(CO)2", "Ru(CO)2", "CO"]}, "checks_against_measurements": ["On 24 measured vertical ionisation energies of transition metals' compounds (d⁰ and d¹⁰ halides and oxides, metallocenes and two carbonyls), ωB97M-V is off by a mean of 0.22 eV (2.3%), which passes the limit of 5% that was set beforehand, as do its trends. It had no case like this one, so this counts as unchecked.", "On 23 measured adiabatic ionisation energies of transition metals' compounds (small oxides, carbonyls, Cp compounds and three monofluorides), ωB97M-V is off by a mean of 0.22 eV (2.9%), which passes the limit of 5% that was set beforehand, as do its trends. It had no case like this one, so this counts as unchecked.", "On 36 measured adiabatic electron affinities of transition metals' compounds (mostly oxides and carbonyls, with only two halides), ωB97M-V is off by a mean of 0.20 eV (9.8%), which passes the limit of 12% that was set beforehand, as do its trends. It had no case like this one, so this counts as unchecked.", "On 14 measured vertical detachment energies (two thirds of them of metal halides' closed-shell anions), ωB97M-V is off by a mean of 0.13 eV (2.7%), but that is too few to judge. It gave no value for 1 more. Its mean signed error is -2.0%, and its largest is 0.22 eV. Its differences between related molecules are 17% off, and 5 of the 5 that are clearly not zero have the right sign. The other methods' mean errors are PBE0-D3(BJ) 11.1% on 14, r²SCAN-D4 15.0% on 14, B2GP-PLYP-D3(BJ) 5.4% on 14, CCSD(T) 1.2% on 14.", "On 16 measured thresholds of dissociative ionisation (of halomethanes, three hydrides and three carbonyls), ωB97M-V is off by a mean of 0.25 eV (2.1%), which passes the limit of 3% that was set beforehand, as do its trends. It had no case like this one, so this counts as unchecked.", "Vertical affinities and the other thresholds have no check of their own."], "check_of_the_search": "120 of these molecules, of up to 25 atoms, were drawn at random and calculated again from other starts, with twice the search. Of 63 main-group ones, 59 kept their ionisation energies and adiabatic affinity within 0.05 eV (about 0.5% of an ionisation energy), and in 1 a value changed by over 0.2 eV or only one search found the ion. Of 57 with a transition metal, 54 kept their ionisation energies and adiabatic affinity within 0.05 eV (about 0.5% of an ionisation energy), and in none a value changed by over 0.2 eV or only one search found the ion.", "check_in_a_second_code": "Psi4 1.11 repeated ωB97M-V's single points for 56 small molecules drawn at random, from its own first guess and with no search for the electronic state. Of 99 adiabatic ionisation energies and affinities, 88 agree within 0.02 eV (about 0.2% of an ionisation energy, or 1% of an affinity), and 9 differ by over 0.1 eV. In 8 of those Psi4's total energies are the higher, as they would be if it stopped in a higher state. The median difference is 0.3 meV. ", "doubts": ["Some of these results are doubtful; see the notes after them."], "ionisation": {"vertical_ionisation_energy": {"eV": {"ωB97M-V": 8.12, "PBE0-D3(BJ)": 8.23, "r²SCAN-D4": 8.38, "B2GP-PLYP-D3(BJ)": 8.31, "CCSD(T)": 8.17}, "agreement": "They agree on its sign, and span 0.26 eV (3% of ωB97M-V's).", "of_which_eV": {"spin–orbit": 0.0}}, "adiabatic_ionisation_energy": {"eV": {"ωB97M-V": 7.34, "PBE0-D3(BJ)": 7.43, "r²SCAN-D4": 7.46, "B2GP-PLYP-D3(BJ)": 7.41, "CCSD(T)": 7.33}, "agreement": "They agree on its sign, and span 0.13 eV (2% of ωB97M-V's).", "of_which_eV": {"zero-point": 0.08, "spin–orbit": 0.01}}, "the_ion's_relaxation_from_the_neutral's_structure_in_ωB97M-V_eV": -0.87, "the_orbital_that_is_emptied_in_ωB97M-V": {"percent_on": {"Ru 4d": 99}, "rms_radius_Å": 1.1, "without_that_electron_it_is_a": "triplet"}}, "attachment": {"vertical_electron_affinity": {"eV": {"ωB97M-V": 0.97, "PBE0-D3(BJ)": 1.1, "r²SCAN-D4": 1.26, "B2GP-PLYP-D3(BJ)": 1.61, "CCSD(T)": 1.23}, "agreement": "They agree on its sign, and span 0.64 eV (66% of ωB97M-V's).", "of_which_eV": {"spin–orbit": 0.0}}, "adiabatic_electron_affinity": {"eV": {"ωB97M-V": 1.52, "PBE0-D3(BJ)": 1.67, "r²SCAN-D4": 1.84, "B2GP-PLYP-D3(BJ)": 2.2, "CCSD(T)": 1.98}, "agreement": "They agree on its sign, and span 0.68 eV (45% of ωB97M-V's).", "of_which_eV": {"zero-point": 0.04, "spin–orbit": -0.01}}, "anion's_vertical_detachment_energy": {"eV": {"ωB97M-V": 2.05, "PBE0-D3(BJ)": 2.09, "r²SCAN-D4": 2.16, "B2GP-PLYP-D3(BJ)": 2.57, "CCSD(T)": 2.38}, "agreement": "They agree on its sign, and span 0.52 eV (25% of ωB97M-V's).", "of_which_eV": {"spin–orbit": -0.01}}, "the_ion's_relaxation_from_the_neutral's_structure_in_ωB97M-V_eV": -0.52, "the_extra_electron's_orbital_in_the_relaxed_anion_in_ωB97M-V": {"percent_on": {"Ru 4d": 76, "Ru 5s": 21}, "rms_radius_Å": 1.4, "without_that_electron_it_is_a": "doublet"}}, "breaking": {"a_threshold_is": "The least energy that an electron has to bring, for two parts at rest in their lowest forms. An ion can appear later than that, since no barrier or rate of breaking is calculated, and attachment happens only at the molecule's resonances, which aren't calculated either. A negative threshold means that the step gives out energy. To break a bond into neutrals or an ion pair, an electron usually has to excite the molecule first, which can take several eV more than the energy given. Only the breaks that are listed were calculated, and another, such as one within a ligand or the loss of H2 or HX, may need less.", "breaks": [{"parts": [{"species": "Ru(CO)2", "name": "dicarbonylruthenium", "spins": {"Ru(CO)2": "singlet", "Ru(CO)2⁺": "doublet", "Ru(CO)2⁻": "doublet"}, "in_ωB97M-V_eV": {"adiabatic ionisation energy": 7.21, "adiabatic electron affinity": 1.18}}, {"species": "H", "name": "hydrogen atom", "spins": {"H": "doublet", "H⁺": "singlet", "H⁻": "singlet"}, "in_ωB97M-V_eV": {"adiabatic ionisation energy": 13.45, "adiabatic electron affinity": 0.76}}], "thresholds": [{"bond dissociation energy at 0 K": "RuH(CO)2 → Ru(CO)2 + H", "eV": {"ωB97M-V": 2.81, "PBE0-D3(BJ)": 2.64, "r²SCAN-D4": 2.67, "B2GP-PLYP-D3(BJ)": 2.35, "CCSD(T)": 2.55}, "agreement": "They agree on its sign, and span 0.46 eV (16% of ωB97M-V's).", "of_which_eV": {"zero-point": -0.18, "spin–orbit": 0.02}}, {"dissociative ionisation": "e⁻ + RuH(CO)2 → Ru(CO)2⁺ + H + 2 e⁻", "eV": {"ωB97M-V": 10.02, "PBE0-D3(BJ)": 10.09, "r²SCAN-D4": 10.26, "B2GP-PLYP-D3(BJ)": 10.17, "CCSD(T)": 10.18}, "agreement": "They agree on its sign, and span 0.24 eV (2% of ωB97M-V's).", "of_which_eV": {"zero-point": -0.17, "spin–orbit": 0.01}, "dissociation_energy_of_RuH(CO)2⁺_into_these_in_ωB97M-V_eV": 2.68}, {"dissociative ionisation": "e⁻ + RuH(CO)2 → Ru(CO)2 + H⁺ + 2 e⁻", "eV": {"ωB97M-V": 16.26, "PBE0-D3(BJ)": 16.28, "r²SCAN-D4": 16.27, "B2GP-PLYP-D3(BJ)": 15.93, "CCSD(T)": 16.15}, "agreement": "They agree on its sign, and span 0.35 eV (2% of ωB97M-V's).", "of_which_eV": {"zero-point": -0.18, "spin–orbit": 0.02}, "dissociation_energy_of_RuH(CO)2⁺_into_these_in_ωB97M-V_eV": 8.92}, {"dissociative attachment": "e⁻ + RuH(CO)2 → Ru(CO)2⁻ + H", "eV": {"ωB97M-V": 1.63, "PBE0-D3(BJ)": 1.27, "r²SCAN-D4": 1.16, "B2GP-PLYP-D3(BJ)": 0.98, "CCSD(T)": 1.22}, "agreement": "They agree on its sign, and span 0.65 eV (40% of ωB97M-V's).", "of_which_eV": {"zero-point": -0.22, "spin–orbit": 0.0}, "dissociation_energy_of_RuH(CO)2⁻_into_these_in_ωB97M-V_eV": 3.16}, {"dissociative attachment": "e⁻ + RuH(CO)2 → Ru(CO)2 + H⁻", "eV": {"ωB97M-V": 2.05, "PBE0-D3(BJ)": 2.06, "r²SCAN-D4": 1.99, "B2GP-PLYP-D3(BJ)": 1.85, "CCSD(T)": 1.82}, "agreement": "They agree on its sign, and span 0.24 eV (12% of ωB97M-V's).", "of_which_eV": {"zero-point": -0.18, "spin–orbit": 0.02}, "dissociation_energy_of_RuH(CO)2⁻_into_these_in_ωB97M-V_eV": 3.57}, {"ion pair": "e⁻ + RuH(CO)2 → Ru(CO)2⁺ + H⁻ + e⁻", "eV": {"ωB97M-V": 9.26, "PBE0-D3(BJ)": 9.51, "r²SCAN-D4": 9.58, "B2GP-PLYP-D3(BJ)": 9.67, "CCSD(T)": 9.46}, "agreement": "They agree on its sign, and span 0.41 eV (4% of ωB97M-V's).", "of_which_eV": {"zero-point": -0.17, "spin–orbit": 0.01}}]}, {"parts": [{"species": "RuH(CO)", "name": "carbonylhydridoruthenium", "spins": {"RuH(CO)": "doublet", "RuH(CO)⁺": "triplet", "RuH(CO)⁻": "triplet"}, "in_ωB97M-V_eV": {"adiabatic ionisation energy": 7.88, "adiabatic electron affinity": 1.01}}, {"species": "CO", "name": "carbon monoxide", "spins": {"CO": "singlet", "CO⁺": "doublet"}, "in_ωB97M-V_eV": {"adiabatic ionisation energy": 14.21}, "notes": ["No form of CO⁻ was found that holds its electron and lies less than 1 eV above CO, in ωB97X-D3(BJ) and without zero-point energy."]}], "thresholds": [{"bond dissociation energy at 0 K": "RuH(CO)2 → RuH(CO) + CO", "eV": {"ωB97M-V": 1.54, "PBE0-D3(BJ)": 1.79, "r²SCAN-D4": 1.89, "B2GP-PLYP-D3(BJ)": 1.71, "CCSD(T)": 1.57}, "agreement": "They agree on its sign, and span 0.35 eV (23% of ωB97M-V's).", "of_which_eV": {"zero-point": -0.09, "spin–orbit": 0.0}}, {"dissociative ionisation": "e⁻ + RuH(CO)2 → RuH(CO)⁺ + CO + 2 e⁻", "eV": {"ωB97M-V": 9.42, "PBE0-D3(BJ)": 9.8, "r²SCAN-D4": 10.05, "B2GP-PLYP-D3(BJ)": 9.87, "CCSD(T)": 9.63}, "agreement": "They agree on its sign, and span 0.63 eV (7% of ωB97M-V's).", "of_which_eV": {"zero-point": -0.1, "spin–orbit": 0.0}, "dissociation_energy_of_RuH(CO)2⁺_into_these_in_ωB97M-V_eV": 2.08}, {"dissociative ionisation": "e⁻ + RuH(CO)2 → RuH(CO) + CO⁺ + 2 e⁻", "eV": {"ωB97M-V": 15.75, "PBE0-D3(BJ)": 15.76, "r²SCAN-D4": 15.73, "B2GP-PLYP-D3(BJ)": 15.74, "CCSD(T)": 15.57}, "agreement": "They agree on its sign, and span 0.19 eV (1% of ωB97M-V's).", "of_which_eV": {"zero-point": -0.09, "spin–orbit": 0.0}, "dissociation_energy_of_RuH(CO)2⁺_into_these_in_ωB97M-V_eV": 8.41}, {"dissociative attachment": "e⁻ + RuH(CO)2 → RuH(CO)⁻ + CO", "eV": {"ωB97M-V": 0.53, "PBE0-D3(BJ)": 0.91, "r²SCAN-D4": 1.21, "B2GP-PLYP-D3(BJ)": 0.67, "CCSD(T)": 0.46}, "agreement": "They agree on its sign, and span 0.75 eV (142% of ωB97M-V's).", "of_which_eV": {"zero-point": -0.13, "spin–orbit": 0.0}, "dissociation_energy_of_RuH(CO)2⁻_into_these_in_ωB97M-V_eV": 2.05}, {"ion pair": "e⁻ + RuH(CO)2 → RuH(CO)⁻ + CO⁺ + e⁻", "eV": {"ωB97M-V": 14.74, "PBE0-D3(BJ)": 14.89, "r²SCAN-D4": 15.04, "B2GP-PLYP-D3(BJ)": 14.7, "CCSD(T)": 14.45}, "agreement": "They agree on its sign, and span 0.59 eV (4% of ωB97M-V's).", "of_which_eV": {"zero-point": -0.13, "spin–orbit": 0.0}}]}], "notes": ["In ωB97M-V the lowest dissociative ionisation here is e⁻ + RuH(CO)2 → RuH(CO)⁺ + CO + 2 e⁻, at 9.42 eV. It's the lowest in the other methods too.", "In ωB97M-V the lowest dissociative attachment here is e⁻ + RuH(CO)2 → RuH(CO)⁻ + CO, at 0.53 eV. Another is lower in r²SCAN-D4."]}, "structures": [{"species": "RuH(CO)2", "spin": "doublet", "⟨S²⟩_in_ωB97M-V": 0.75, "in_ωB97X-D3(BJ)": {"parts": [{"part": "Ru", "count": 1, "Hirshfeld_charge_e": 0.22, "Hirshfeld_spin": 0.99}, {"part": "H", "count": 1, "distances_Å": {"Ru–H": 1.56}, "Hirshfeld_charge_e": -0.08, "Hirshfeld_spin": -0.01}, {"part": "CO", "count": 2, "distances_Å": {"Ru–C": 1.933}, "Hirshfeld_charge_e": -0.07, "Hirshfeld_spin": 0.01}], "angles_degrees": {"C–Ru–C": [162], "C–Ru–H": [81]}, "zero_point_energy_eV": 0.628, "harmonic_wavenumbers_cm⁻¹": "74 128 335 341 398 461 540 583 832 2092 2159 2189", "atoms_Å": "Ru 0.000 0.000 0.000; H 0.356 -1.518 -0.027; C -1.753 -0.728 0.366; O -2.716 -1.298 0.573; C 1.891 0.138 -0.373; O 3.007 0.063 -0.588"}}, {"species": "RuH(CO)2⁺", "spin": "singlet", "spins_relaxed": ["singlet", "triplet", "quintet"], "starts_relaxed": {"by the learned potential": 51, "by DFT": 13}, "in_ωB97X-D3(BJ)": {"parts": [{"part": "Ru", "count": 1, "Hirshfeld_charge_e": 0.69}, {"part": "H", "count": 1, "distances_Å": {"Ru–H": 1.528}, "Hirshfeld_charge_e": 0.01}, {"part": "CO", "count": 2, "distances_Å": {"Ru–C": 1.852}, "Hirshfeld_charge_e": 0.15}], "angles_degrees": {"C–Ru–C": [88], "C–Ru–H": [85]}, "zero_point_energy_eV": 0.704, "harmonic_wavenumbers_cm⁻¹": "113 375 389 404 487 499 650 795 850 2220 2265 2310", "atoms_Å": "Ru 0.000 0.000 0.000; H 0.329 -1.489 -0.089; C -0.908 -0.473 1.544; O -1.445 -0.788 2.482; C 1.543 0.099 1.019; O 2.481 0.128 1.642"}}, {"species": "RuH(CO)2⁻", "spin": "singlet", "spins_relaxed": ["singlet", "triplet"], "electronic_energies_of_other_low_spins_over_this_one_eV": {"triplet": {"ωB97M-V": 0.46, "PBE0-D3(BJ)": 0.42, "r²SCAN-D4": 0.39, "B2GP-PLYP-D3(BJ)": 0.81}}, "starts_relaxed": {"by the learned potential": 20, "by DFT": 13}, "in_ωB97X-D3(BJ)": {"parts": [{"part": "Ru", "count": 1, "Hirshfeld_charge_e": -0.07}, {"part": "H", "count": 1, "distances_Å": {"Ru–H": 1.769}, "Hirshfeld_charge_e": -0.28}, {"part": "CO", "count": 1, "distances_Å": {"Ru–C": 1.838}, "Hirshfeld_charge_e": -0.34}, {"part": "CO", "count": 1, "distances_Å": {"Ru–C": 1.765}, "Hirshfeld_charge_e": -0.31}], "angles_degrees": {"C–Ru–C": [87], "C–Ru–H": [102, 172]}, "zero_point_energy_eV": 0.587, "harmonic_wavenumbers_cm⁻¹": "102 230 232 448 462 574 599 643 724 1551 1912 2001", "atoms_Å": "Ru 0.000 0.000 0.000; H 0.017 -1.769 -0.005; C -0.277 1.816 0.061; O -0.467 2.967 0.103; C 1.684 0.375 -0.374; O 2.799 0.623 -0.622"}}], "notes_on_the_results": {"doubts": ["ωB97M-V is 0.46 eV from CCSD(T) for the adiabatic electron affinity (and over 0.35 eV for 1 threshold), so the main value is unsure.", "The methods disagree on the spin of RuH(CO)⁻: the singlet is lower in r²SCAN-D4, by up to 0.35 eV. The relaxed RuH(CO)⁻ is taken as the triplet in every method.", "In the reference determinant of B2GP-PLYP-D3(BJ), RuH(CO)⁻ is a mixture of spins (⟨S²⟩ is 2.17, against 2.00 for a pure triplet), which makes B2GP-PLYP-D3(BJ) less sure.", "In the reference determinant of CCSD(T), RuH(CO)2⁻ at the neutral's structure is a mixture of spins (⟨S²⟩ is 0.74, against 0.00 for a pure singlet), which makes CCSD(T) less sure."]}, "run_times": ["ωB97X-D3(BJ) relaxations of a neutral species, with its vibrations, and its single points in four functionals and with spin–orbit coupling, and its ions at that structure, its Hartree–Fock orbitals and its dipole in small fields, in PySCF, 5 runs (1 to 6 atoms): 6 to 987 s each on 4 vCPUs (AMD EPYC, Intel Xeon).", "CCSD(T) in a quadruple-zeta basis, in PySCF, 12 runs (5 to 6 atoms): 101 to 974 s each on 16 vCPUs (AMD EPYC, Intel Xeon).", "search over the ions' shapes, conformers and spins, with the learned potential OrbMol-v2, 3 runs (4 to 6 atoms): 17 to 28 s each on 4 vCPUs (AMD EPYC, Intel Xeon).", "ωB97X-D3(BJ) relaxations of a cation, with its vibrations, and its single points in four functionals and with spin–orbit coupling, in PySCF, 5 runs (1 to 6 atoms): 4 to 617 s each on 4 vCPUs (AMD EPYC, Intel Xeon).", "ωB97X-D3(BJ) relaxations of an anion, with its vibrations, and its single points in four functionals and with spin–orbit coupling, in PySCF, 4 runs (1 to 6 atoms): 4 to 1,112 s each on 4 vCPUs (AMD EPYC, Intel Xeon).", "CCSD(T) in a quadruple-zeta basis, in PySCF, 5 runs (1 to 2 atoms): 4 to 11 s each on 4 vCPUs (AMD EPYC).", "search over shapes, conformers and spins, with the learned potential OrbMol-v2 (4 atoms): 22 s on 4 vCPUs (AMD EPYC).", "CCSD(T) in a quadruple-zeta basis, in PySCF, 6 runs (4 atoms): 97 to 359 s each on 8 vCPUs (AMD EPYC).", "ωB97X-D3(BJ) relaxations of an anion, in PySCF (2 atoms): 14 s on 4 vCPUs (AMD EPYC).", "a repeat of two charges' ωB97M-V single points, for the orbital between them, in PySCF (6 atoms): 162 s on 4 vCPUs (Intel Xeon)."]}